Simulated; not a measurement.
{"formula": "PdPt4", "space_group": "Immm", "property": "plasma frequency and Fermi velocity", "method": {"name": "r²SCAN", "program": "The DFT code and BoltzTraP2 26.3.1", "known_error": "In our tests on 28 metals, its plasma frequencies missed the measured ones by 13% in the median and were mostly too high, most of all in the magnets Fe and FeSn, at 1.7 and 2.6 times the measured."}, "notes": ["BoltzTraP2 interpolated the bands from 10728 irreducible k-points. The sums over the Fermi surface are at 300 K, without spin–orbit coupling. The plasma frequency is Drude's, unscreened. All electrons are taken to have one mean free path λ, which isn't calculated. Correlations that make electrons heavier are left out.", "These are the figures of the magnetic order that is given, and can change much with that order."], "caution": "The crystal's structure or ground state is in some doubt; see the notes after the results.", "values": {"plasma_frequency_eV": 6.81, "rms_fermi_velocity_1e5_m_per_s": 4.1, "resistivity_times_mean_free_path_1e-16_ohm_m2": 5.33, "lowest_plasma_frequency_eV": 6.5, "highest_plasma_frequency_eV": 7.28, "resistivity_times_mean_free_path_along_best_axis_1e-16_ohm_m2": 4.61, "resistivity_times_mean_free_path_along_worst_axis_1e-16_ohm_m2": 6.07, "spin_polarisation_of_current_percent": -1}, "structure": {"cell": {"a": 2.776, "b": 3.945, "c": 13.893}, "sites": [["Pd", "2a", 0, 0, 0], ["Pt", "4i", 0, 0, 0.2002], ["Pt", "4i", 0, 0, 0.4007]], "relaxed_in": "r²SCAN", "starting_structure": "a calculated one from the Alexandria database"}, "ground_state": {"method": "r²SCAN", "program": "dft", "energy_above_hull_meV_per_atom": 6, "magnetic_order": "ferromagnetic", "kind_of_order_is_decided_in_this_method": false}, "notes_on_the_results": {"notes": ["The plasma frequency is 7.28 eV along a, 6.61 along b and 6.50 along c, with a root mean square of 6.81.", "The resistivity times λ is 4.61 × 10⁻¹⁶ Ω m² along a, 5.53 along b and 6.07 along c, with a harmonic mean of 5.33.", "The mean plasma frequency is 4.79 eV for the majority spin and 4.83 eV for the minority spin, which add in squares. In these sums the two spins have 0.67 and 0.94 states per eV and atom, with root-mean-square velocities of 4.48 and 3.81 × 10⁵ m/s. With one relaxation time, the current's spin polarisation is 1%, in favour of the minority spin.", "The remaining notes are on the crystal's structure and ground state.", "The magnetic order is undecided, since the lowest states are too close to rank with confidence. DFT often gives a metal weak moments that the real one lacks, so this one's may not be real.", "The ground state leaves out spin–orbit coupling, which is strong on Pt, and can change or remove the moments, and with them the order and any gap."]}, "run_times": {"this_property": ["r²SCAN single point with band energies, 30 runs (5 atoms, 1,200 k-points, spin-polarised): from 14 s (bands at 598 k-points) to 23 s (bands at 670 k-points) on 16 vCPUs (AMD EPYC), summing to 9.7 min.", "BoltzTraP2, band interpolation and Boltzmann transport, 3 runs (5 atoms, 26 bands): from 51 s (420 irreducible k-points) to 89 s (1,104 irreducible k-points) on 4 vCPUs (AMD EPYC), summing to 3.2 min.", "BoltzTraP2, band interpolation and Boltzmann transport, 2 runs (5 atoms, 26 bands): 73 s (3,591 irreducible k-points) and 9.7 min (10,728 irreducible k-points) on 32 vCPUs (Intel Xeon).", "Together these used 8.6 vCPU-hours."]}}